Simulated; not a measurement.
{"formula": "Sr3Rh7B2", "space_group": "R-3m", "property": "Bader charges", "method": {"name": "r²SCAN, with Bader's analysis of the density", "program": "our DFT code", "known_error": "In our tests on over 100 crystals, our DFT code's and VASP's mean charges of an element differed by 0.01 e in the median, and by about 0.3 e at most, in perchlorates, where our DFT code's match a calculation with all the electrons."}, "notes": ["Sites are numbered by element in the order of the structure's list, and are given only where an element's atoms differ by 0.05 e or more.", "A Bader charge is not an oxidation state: in a salt it's usually smaller, and in an alloy it also counts how the atoms share the space.", "Our own script averages the atoms' charges, and gives any maximum of the density on a bond between two like atoms of a non-metal or metalloid to those atoms.", "Electrons between the atoms, as in an electride, count as an atom's unless the density has a maximum there."], "values": {"mean_charges_e": {"Sr": 1.3, "Rh": -0.57, "B": 0.05}, "charges_of_unlike_sites_e": {"Rh1": -0.73, "Rh2": -0.55}, "mean_basin_volumes_Å3": {"Sr": 16.7, "Rh": 19.1, "B": 7.3}}, "structure": {"cell": {"a": 5.51, "c": 22.618}, "sites": [["Sr", "3a", 0, 0, 0], ["Sr", "6c", 0, 0, 0.1426], ["Rh", "3b", 0, 0, 0.5], ["Rh", "18h", 0.1627, 0.8373, 0.3984], ["B", "6c", 0, 0, 0.3315]], "relaxed_in": "r²SCAN", "starting_structure": "a calculated one, made by putting other elements into a structure from the Materials Project or the Crystallography Open Database and relaxing it with the learned potential PET-OMat"}, "ground_state": {"method": "r²SCAN", "program": "our DFT code", "energy_above_hull_meV_per_atom": 15, "magnetic_order": "none"}, "run_times": {"this_property": ["Our DFT code, r²SCAN single point with Bader charges (12 atoms, 500 k-points): 32 s on 4 vCPUs (AMD EPYC)."]}}